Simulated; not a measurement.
{"formula": "CaV2O6", "space_group": "C2/m", "property": "band gap under pressure", "method": {"name": "r²SCAN, from cells of slightly less and more volume with the shape and atoms relaxed, at 0 K", "program": "dft", "known_error": "In our tests of r²SCAN on nine mostly stiff crystals without moments, the gap's dE/d ln V was on average 1.0 eV from the measured one and its dE/dP 7 meV per GPa, though a soft crystal's error per GPa can be many times that."}, "notes": ["The remaining notes are on the crystal's structure and ground state.", "A crystal with this formula and space group has been made, but this one began from another, predicted structure, and needn't have the same arrangement of atoms.", "In our tests on thirteen oxides of pentavalent V, the gap in r²SCAN was from 13% narrower than the measured one to 30% wider, and more often wider."], "structure": {"cell": {"a": 9.358, "b": 3.579, "c": 7.126, "beta": 111.8}, "sites": [["Ca", "2a", 0, 0, 0], ["V", "4i", 0.1883, 0, 0.6384], ["O", "4i", 0.0308, 0, 0.6928], ["O", "4i", 0.3026, 0, 0.4349], ["O", "4i", 0.3318, 0, 0.8645]], "relaxed_in": "r²SCAN", "starting_structure": "a calculated one from the Alexandria database"}, "values": {"gap_slope_with_pressure_meV_per_GPa": null, "gap_slope_with_log_volume_eV": null, "least_direct_gap_slope_with_log_volume_eV": null, "hydrostatic_bulk_modulus_GPa": null}, "ground_state": {"method": "r²SCAN", "program": "dft", "energy_above_hull_meV_per_atom": 7, "band_gap_eV": 2.96, "magnetic_order": "none"}, "notes_on_the_results": {"notes": ["Under pressure the stress doesn't follow the strain smoothly, as happens near a transition, so the numbers that follow may be far off, and don't count as results. With 2% less and more volume (steps of 0.02 in ln V), and the shape and atoms relaxed, the pressure changes by +1.46 and −0.47 GPa, which is a bulk modulus of 48.1 GPa. Each 1% of volume changes a by 0.32%, b by 0.07% and c by 0.33%, and the angles too. The r²SCAN gap changes by −91 meV when squeezed and by +96 meV when stretched, so dE/d ln V is 4.66 eV and dE/dP is −96.9 meV per GPa. The least direct gap changes by −39 meV when squeezed and by +54 meV when stretched. Those make no single slope. The squeezed side alone gives a dE/d ln V of 1.95 eV and the stretched side 2.72, and neither counts as a result.", "The remaining notes are on the crystal's structure and ground state.", "The crystal lies 7 meV per atom above another structure of this formula, one from the Materials Project in space group C2/m too but 14% larger in volume."]}, "run_times": {"this_property": ["r²SCAN relaxation in a fixed cell, 9 runs (9 atoms, 450 k-points): from 8 s (6 steps) to 16 s (7 steps) on 16 vCPUs (AMD EPYC), summing to 1.7 min.", "r²SCAN single point with band energies, 3 runs (9 atoms, 100 k-points): from 7 s (bands at 84 k-points) to 9 s (bands at 80 k-points) on 4 vCPUs (AMD EPYC), summing to 23 s.", "Together these used 29 vCPU-minutes."]}}